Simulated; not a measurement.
{"formula": "Cu2Nb8O21", "space_group": "C2/m", "property": "lattice thermal conductivity", "of": {"temperature_K": 300}, "method": {"name": "the phonons' Boltzmann equation with three-phonon, four-phonon and isotope scattering, and wave-like tunnelling between branches, on forces from r²SCAN", "program": "The DFT code, phono3py 4.13 and FourPhonon 1.3, with our own scripts for the force constants", "known_error": "Our test against measurement left out runs that failed such a check."}, "notes": ["Wavevectors q are in the reciprocal axes of the conventional cell.", "The remaining notes are on the crystal's structure and ground state.", "r²SCAN binds monovalent Cu in oxides too weakly against divalent Cu and the metal, by about 0.1 eV for each Cu atom in our test against measurement. So it makes Cu₂O unstable against CuO and Cu, though the real one is stable.", "r²SCAN puts Cu's and Ag's filled d levels too high, so such a compound's gap is typically 0.8 to 1.5 eV too narrow, and can close."], "caution": "Some of these results are doubtful; see the notes after them.", "values": {"conductivity_W_per_m_K": null}, "structure": {"cell": {"a": 10.575, "b": 6.433, "c": 10.192, "beta": 100.25}, "sites": [["Cu", "4g", 0, 0.2497, 0], ["Nb", "4i", 0.0015, 0, 0.6857], ["Nb", "4i", 0.2445, 0, 0.9353], ["Nb", "4i", 0.3008, 0, 0.2725], ["Nb", "4i", 0.3797, 0, 0.666], ["O", "2c", 0, 0, 0.5], ["O", "4i", 0.0508, 0, 0.8899], ["O", "4i", 0.2028, 0, 0.7248], ["O", "4i", 0.3368, 0, 0.4898], ["O", "4i", 0.4119, 0, 0.8909], ["O", "8j", 0.046, 0.3144, 0.688], ["O", "8j", 0.1579, 0.1838, 0.3129], ["O", "8j", 0.2297, 0.3197, 0.8927]], "relaxed_in": "r²SCAN", "starting_structure": "a measured one from the Crystallography Open Database"}, "ground_state": {"method": "r²SCAN", "program": "dft", "energy_above_hull_meV_per_atom": 12, "magnetic_order": "none"}, "notes_on_the_results": {"notes": ["The conductivity isn't settled, since the mesh of phonons is too coarse for it.", "The solution itself came to 2.70 W/(m K), as a mean over directions. That and the figures below may be far off, and count as no values. The force constants were fitted to the forces in 70 randomly displaced supercells, with Born charges found by perturbation theory with r²SCAN.", "By direction, the solution came to 2.36 W/(m K) along a, 3.60 along b and 2.13 along c.", "The heat capacity is 2.82 MJ/(m³ K). In displacements as large as classical thermal motion's, the cubic forces are 13% of the harmonic ones. The strongest bonds set that figure, which says little of a loosely held atom. Over all the modes, most of which carry little heat, the phonons' widths are on average 4.6% of their frequencies. Four-phonon collisions make 17% of the scattering of those that carry the heat.", "Half of the heat is carried by phonons below 82 cm⁻¹, and nine tenths below 404, in a spectrum that reaches 976. Half is carried by free paths of over 5.2 nm, in modes that hold 0.88% of the heat capacity. Half is carried by phonons that are faster than 2.9 km/s, and half by those that live longer than 2.0 ps. These medians follow whichever modes still carry the heat, so more scattering can raise them.", "By frequency, in steps of 100 cm⁻¹ from zero, the shares of the heat are 57, 20, 9, 4, 3 and 2%, with 4% above 600. By branch, counted from the lowest at each wavevector, the first 6 carry 20, 15, 7, 9, 1 and 2%, and the other 87 together 47%.", "These are the 8 modes with the largest shares of the heat on this mesh of 126 wavevectors, each with its number of equivalent wavevectors, its frequency, speed and lifetime, and their joint share: branch 4 at q = (0, 1/7, 0), ×2, 64 cm⁻¹, 8.0 km/s, 6.7 ps, 5.8%; branch 1 at q = (1/3, 0, 0), ×2, 36 cm⁻¹, 3.3 km/s, 23 ps, 5.5%; branch 1 at q = (0, 0, 1/3), ×2, 36 cm⁻¹, 3.0 km/s, 20 ps, 4.4%; branch 1 at q = (0, 1/7, 0), ×2, 26 cm⁻¹, 3.4 km/s, 27 ps, 4.3%; branch 2 at q = (0, 1/7, 0), ×2, 27 cm⁻¹, 3.4 km/s, 26 ps, 4.0%; branch 2 at q = (0, 0, 1/3), ×2, 36 cm⁻¹, 2.9 km/s, 18 ps, 3.9%; branch 1 at q = (1/3, 1/7, 0), ×4, 43 cm⁻¹, 3.2 km/s, 9.2 ps, 3.3%; branch 7 at q = (0, 0, 1/3), ×2, 84 cm⁻¹, 6.2 km/s, 2.7 ps, 2.6%. The modes nearest Γ also stand for the longer waves that the mesh misses, so their shares, and those of the lowest frequencies, depend on the mesh. The four-phonon rates are sampled at random, so the lifetime and share of a mode that is scattered mostly that way can be far off.", "It would be 14% higher without four-phonon scattering, the same with one isotope of each element, and the same by relaxation times, which treat every collision as resisting the flow. Tunnelling between modes gives 36% of it, or 0.97 W/(m K), which is left out of the shares of the heat above. Our own correction for the longest sound waves, which phono3py's mesh samples poorly, gives 10% of the conductivity. In grains of 100 nm, whose walls scatter every phonon, it is 2.39 W/(m K), or 89% as much. Of the heat in those grains, tunnelling aside, half is carried below 107 cm⁻¹ and nine tenths below 451, and the lowest three branches carry 33%. With the bulk crystal's tunnelling, the conductivity within such a grain is 2.11 W/(m K) along a, 3.19 along b and 1.87 along c. Tunnelling isn't calculated again for the mean values without four-phonon scattering, with one isotope of each element and in grains, but is held at 0.97 W/(m K).", "By the fitted force constants, the lowest optical mode at Γ is 58 cm⁻¹, moving the atoms mostly along a, with 93% of its kinetic energy on Cu; and the lowest mode of the waves that double the cell, at q = (1, 0, 1/2), is 43 cm⁻¹, moving the atoms mostly along a, with 87% of its kinetic energy on Cu and 13% on O.", "At 300 K its phonons are strongly damped. Heat then also shifts their frequencies, which is left out, and can change the value by a third or more.", "A separate calculation of its harmonic spectrum, by frozen waves, found no imaginary mode at its own wavevectors."]}, "run_times": {"this_property": ["Drawing of randomly displaced supercells: 3 s on 4 vCPUs (Intel Xeon).", "r²SCAN single point, 74 runs: from 17 s (93 atoms, 6 k-points) to 1.9 min (155 atoms, 12 k-points) on 16 vCPUs (AMD EPYC), summing to 53 min.", "r²SCAN DFPT permittivity and Born charges with their ground state (31 atoms, 64 k-points, further k-points of its own for the field's response): 1.8 min on 16 vCPUs (AMD EPYC).", "phono3py and FourPhonon, phonon Boltzmann transport with three-phonon scattering and randomly sampled four-phonon processes, after a fit of force constants to given forces (31 atoms, 126 three-phonon q-points): 9.9 min on 16 vCPUs (AMD EPYC).", "Together these used 17 vCPU-hours."]}}